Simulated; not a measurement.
{"film": "amorphous In–Zn oxide (In:Zn = 1:2)", "defect": "an oxygen vacancy", "method": "Plane-wave PAW DFT in VASP 6.6.1, with the potentials In_d, Ga_d_GW, Zn, O and H, at 450 eV, in a periodic amorphous cell of about 72 metal atoms, made self-consistent at the one k-point (¼, ¼, ¼). Each run begins with a rough one in PBEsol, which in a charged cell gives a BRMIX warning, as it starts from neutral atoms. Every run is a single point at a structure that r²SCAN relaxed in our DFT code, in a cell that a learned potential had quenched. A defect's structure is a minimum from a search about one site. It needn't be the lowest there, nor its charge the stable one. The cell has one defect for about 100 O, and a uniform background cancels any charge. Its O are matched to the perfect film's by the least movement, which also names any vacant site, and a distance from the defect is from the nearest of that site and its H. The O K edge is the absorption of X-rays by one O's 1s electron, in the dipole approximation, as the mean of three polarisations. The cell is made self-consistent, without spin, with a whole 1s electron or half of one taken from that O and from the cell, in the meta-GGA r²SCAN or LAK. With that density held, the empty levels are found at four special k-points. A line's energy is its level, plus the cost in total energy of the whole hole in the same functional, plus one constant for each method, which puts crystalline ZnO's highest peak at 537.6 eV, the median of seven published spectra, which span 1.1 eV. Lines are Gaussians, 1 eV wide at half height, and there are no vibrations or excitations of a second electron. Everything is for 528 to 548 eV. The edge is where the cross-section first reaches 0.25 Mb, the mean energy is weighted by it, and a peak is a maximum that stands out by 3% of the highest. An initial-state shift is the depth of r²SCAN's 1s level with no hole, less the mean in the perfect cell. For that, the levels of the half of the atoms that lie furthest from the defect are aligned with the perfect cell's. The O is the hydroxyl's, or at a vacancy the one within 4 Å whose level the vacancy changes most, up or down. It's compared with the O at the same site of the perfect film. A film's spectrum would be the mean over all its O. In, Ga and Zn count as bonded to O within 2.65, 2.35 and 2.5 Å, and to H within 2.45, 2.2 and 2.25, and H to O within 1.3.", "film's_making": "The film is modelled by 7 cubic, periodic and stoichiometric cells of 156 atoms, with no surface and no hydrogen of their own. A learned potential cooled each from a melt, at 10 K/ps from 1,900 to 700 K, at no pressure. 1 more of this film's cells was dropped for beginning to crystallise. r²SCAN relaxed the cells to zero pressure, though a cube keeps a shear stress of about 1 GPa, and aged them: it put a vacancy (neutral, and +2) or a proton at each O, or a hydride beside each metal atom, relaxed, undid that and relaxed again, and kept any form that was over 0.04 eV lower with no O–O or metal–metal bond. A wider search can still find lower ones. A sputtered or ALD film isn't made so, and its structure may differ.", "known_errors": "At three sites in r²SCAN with a whole hole, a 3×3×3 mesh in place of the four k-points changed the cross-section by 1% on average, and moved the edge and peaks by at most 0.1 eV, though a faint peak can come or go. No larger cell was tried, and no second code has repeated a spectrum.", "lab_check": "Six measured peaks of crystalline β-Ga₂O₃, In₂O₃ and Mg(OH)₂ were compared with our nearest ones. On the scale that we had fixed beforehand, from the highest peaks of ZnO and MgO, r²SCAN's with a whole hole were 1.0 eV off on average, or 30% of the peaks' spacing, which misses our bar of 15%. That matched different peaks of MgO, so after seeing the spectra we set the scale here on ZnO alone. On it the miss is 0.5 eV (15%) with a whole hole in either functional, which is no fresh test. Half a hole does as well on the oxides, but gives no separate first peak in the hydroxide. The heights weren't checked, and we found no measured spectrum of a film like these or of a defect.", "series": "O K edges: oxygen vacancies in amorphous In–Zn oxide (In:Zn = 1:2)", "cell": {"name": "cell 4, site 141", "atoms_with_no_defect": "In24 Zn48 O84", "side_Å": 12.48, "film's_density_g/cm³": 6.17}, "charge": "0", "metals_about_the_vacant_site_in_the_perfect_film": "InZn3", "atoms_within_4_Å_of_the_defect_or_described_below,_by_their_numbers_in_this_cell,_xyz_in_Å": "the vacant site: 0.00 0.00 0.00; Zn 45: -0.45 0.04 1.41; Zn 54: 1.38 0.90 -0.11; Zn 25: -1.12 1.29 -0.57; O 89: -1.84 -0.64 -1.46; O 112: 2.51 -0.75 0.09; O 76: -0.40 -2.66 0.48; In 4: -0.61 -2.31 -1.54; O 74: -2.61 0.99 0.81; In 18: 1.57 -2.02 1.44; O 143: 1.73 1.36 -1.97; O 123: 0.23 -1.19 2.85; O 104: -0.64 1.36 2.86; O 94: 1.27 -1.89 -2.37; O 103: 1.88 2.57 1.01; Zn 59: 1.20 -0.13 -3.16; Zn 33: 0.08 2.89 1.80; O 84: -2.02 2.06 -2.05; O 92: -1.19 3.33 0.36; Zn 62: -2.18 -2.68 1.28; In 14: -3.85 -0.37 -0.25; Zn 38: 3.14 -1.81 -1.56; Zn 49: -2.55 0.91 2.88; O 90: -2.64 -1.36 2.65", "about_this_form": ["In r²SCAN this form's highest filled level lies 0.3 to 0.7 eV under the conduction edge. "], "O": "atom 90", "is": "the most changed O within 4 Å", "neighbours_(and_how_many_O_each_metal_has)": "Zn at 1.93 Å (4 O), Zn at 1.96 Å (4 O), In at 2.16 Å (6 O), Zn at 2.28 Å (5 O)", "from_the_defect_Å": 3.98, "in_the_perfect_film": "Zn at 1.96 Å (4 O), Zn at 2.00 Å (4 O), Zn at 2.12 Å (5 O), In at 2.23 Å (6 O)", "moved_from_there_Å": 0.12, "initial-state_shift_in_r²SCAN_eV": -0.15, "of_which_the_change_from_the_perfect_film_eV": -0.32, "absorption_in_the_perfect_film": {"cross-section_in_Mb_at_every_0.5_eV_from_528_eV": {"r²SCAN, whole hole": "0.00 0.00 0.00 0.00 0.00 0.01 0.04 0.11 0.24 0.44 0.74 1.09 1.22 1.09 1.00 0.91 0.75 0.64 0.65 0.72 0.77 0.71 0.63 0.55 0.48 0.47 0.47 0.47 0.43 0.38 0.38 0.39 0.36 0.34 0.32 0.32 0.32 0.29 0.27 0.30 0.30", "r²SCAN, half a hole": "0.00 0.00 0.00 0.00 0.01 0.04 0.09 0.17 0.28 0.42 0.67 1.03 1.22 1.19 1.18 1.07 0.86 0.78 0.85 0.94 0.94 0.90 0.81 0.68 0.62 0.62 0.63 0.61 0.53 0.50 0.49 0.46 0.43 0.41 0.40 0.40 0.35 0.32 0.34 0.33 0.32", "LAK, whole hole": "0.00 0.00 0.00 0.00 0.00 0.01 0.04 0.12 0.25 0.47 0.78 1.11 1.21 1.05 0.95 0.86 0.70 0.60 0.62 0.69 0.73 0.69 0.61 0.52 0.46 0.46 0.46 0.46 0.42 0.37 0.37 0.38 0.36 0.33 0.31 0.31 0.31 0.28 0.27 0.29 0.29"}, "peaks_in_eV_(and_Mb)": {"r²SCAN, whole hole": "533.9 (1.22), 537.9 (0.77)", "r²SCAN, half a hole": "534.0 (1.22), 537.7 (0.95)", "LAK, whole hole": "533.9 (1.22), 538.0 (0.73)"}, "edge_eV": {"r²SCAN, whole hole": 532.04, "r²SCAN, half a hole": 531.87, "LAK, whole hole": 531.99}, "mean_energy_eV": {"r²SCAN, whole hole": 538.24, "r²SCAN, half a hole": 538.43, "LAK, whole hole": 538.21}}, "absorption_with_the_defect": {"cross-section_in_Mb_at_every_0.5_eV_from_528_eV": {"r²SCAN, whole hole": "0.00 0.00 0.00 0.00 0.01 0.02 0.06 0.14 0.31 0.52 0.76 0.95 1.00 1.00 0.97 0.86 0.74 0.68 0.70 0.69 0.64 0.61 0.58 0.53 0.53 0.51 0.49 0.49 0.47 0.45 0.44 0.43 0.40 0.38 0.35 0.34 0.33 0.31 0.29 0.30 0.30", "r²SCAN, half a hole": "0.00 0.00 0.00 0.01 0.03 0.06 0.12 0.22 0.35 0.52 0.74 0.91 0.97 1.05 1.09 1.01 0.88 0.85 0.88 0.85 0.79 0.76 0.70 0.67 0.64 0.63 0.65 0.63 0.61 0.58 0.54 0.51 0.49 0.45 0.42 0.40 0.37 0.35 0.34 0.33 0.36", "LAK, whole hole": "0.00 0.00 0.00 0.00 0.01 0.03 0.07 0.16 0.33 0.55 0.78 0.95 0.98 0.96 0.92 0.81 0.71 0.65 0.66 0.65 0.61 0.59 0.55 0.50 0.51 0.50 0.49 0.48 0.46 0.44 0.43 0.41 0.39 0.37 0.34 0.33 0.32 0.30 0.29 0.30 0.30"}, "peaks_in_eV_(and_Mb)": {"r²SCAN, whole hole": "534.6 (1.00)", "r²SCAN, half a hole": "534.9 (1.09), 537.1 (0.88)", "LAK, whole hole": "533.8 (0.98)"}, "edge_eV": {"r²SCAN, whole hole": 531.85, "r²SCAN, half a hole": 531.62, "LAK, whole hole": 531.79}, "mean_energy_eV": {"r²SCAN, whole hole": 538.41, "r²SCAN, half a hole": 538.56, "LAK, whole hole": 538.37}}, "change_from_the_perfect_film_eV": {"edge": {"r²SCAN, whole hole": -0.18, "r²SCAN, half a hole": -0.25, "LAK, whole hole": -0.2}, "mean energy": {"r²SCAN, whole hole": 0.17, "r²SCAN, half a hole": 0.14, "LAK, whole hole": 0.16}}, "run_times": ["r²SCAN ground state, with core levels and field gradients, in VASP, 2 runs (155 to 156 atoms): 494 to 675 s each on 16 vCPUs (AMD EPYC).", "r²SCAN single point with a core hole, and its absorption at that density, in VASP, 2 runs (155 to 156 atoms): 1,050 to 1,354 s each on 16 vCPUs (AMD EPYC, Intel Xeon).", "r²SCAN single point with half a core hole, and its absorption at that density, in VASP, 2 runs (155 to 156 atoms): 1,369 to 1,440 s each on 16 vCPUs (AMD EPYC, Intel Xeon).", "LAK single point with a core hole, and its absorption at that density, in VASP, 2 runs (155 to 156 atoms): 1,820 to 1,959 s each on 16 vCPUs (AMD EPYC).", "LAK ground state, with core levels and field gradients, in VASP, 2 runs (155 to 156 atoms): 681 to 776 s each on 16 vCPUs (AMD EPYC)."]}